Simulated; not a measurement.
{"formula": "ZrO2", "space_group": "Pca2_1", "property": "point defect", "of": {"defect": "O vacancy", "site": ["O", "4a", 0.1342, 0.4323, 0.3582]}, "method": {"name": "r²SCAN supercell at one k-point, searched from several starting structures in PBEsol, corrected for its size, and set against HSE06's band edges, with the energies of the states that are stable or nearly so from a larger supercell of 192 atoms", "program": "VASP 6.6.1, with our DFT code for the band edges and the permittivity, and pydefect 0.10.1 for the correction", "known_error": "Seven anion vacancies' levels were 0.6 eV from measured ones on average; formation energies were 0.5 eV off for Schottky and Frenkel pairs, nearly all in halides, and a like calculation of neutral oxygen vacancies was 0.8 eV off; those tests had no larger supercell."}, "notes": ["The remaining notes are on the crystal's structure and ground state.", "The gap in r²SCAN is typically 20 to 30% too narrow, by our tests."], "values": {"host_band_gap_eV": 5.5, "stable_charges": [2, 1, 0, -1, -2], "further_charges_may_be_stable": true, "transition_levels": [{"charges": "+2/+1", "above_valence_band_eV": 3.6, "below_conduction_band_eV": 1.9}, {"charges": "+1/0", "above_valence_band_eV": 4.05, "below_conduction_band_eV": 1.44}, {"charges": "0/-1", "above_valence_band_eV": 4.87, "below_conduction_band_eV": 0.63}, {"charges": "-1/-2", "above_valence_band_eV": 4.91, "below_conduction_band_eV": 0.59}], "formation_energy_with_fermi_level_at_valence_band_top_eV": {"+2": -6.48, "+1": -2.88, "0": 1.17, "-1": 6.04, "-2": 10.95}, "formation_energy_with_fermi_level_in_mid_gap_eV": -0.98, "growth_for_these_energies": {"favours_the_defect": "most", "chemical_potentials_from_elements_at_0_K_eV": {"O": -5.37}, "in_equilibrium_with": ["solid ZrO (structure by analogy)"]}, "opposite_growth": {"chemical_potentials_from_elements_at_0_K_eV": {"O": -1.1}, "in_equilibrium_with": ["O₂ gas at 1000 K and 1 bar"], "adds_to_formation_energy_eV": 4.26}, "unpaired_electrons": {"+2": 0, "+1": 1, "0": 0, "-1": 1, "-2": 0}, "capture_of_a_carrier": {"charge_before": 1, "captures": "hole", "zero_phonon_line_eV": 3.6, "relaxation_energy_eV": 0.95, "mean_phonon_energy_meV": 53, "huang_rhys_factor": 17.9, "classical_barrier_to_nonradiative_capture_eV": 1.83, "emission_peak_if_radiative_eV": 2.64, "emission_width_at_300_K_eV": 0.6}}, "structure": {"cell": {"a": 5.287, "b": 5.073, "c": 5.098}, "sites": [["Zr", "4a", 0.0306, 0.2336, 0], ["O", "4a", 0.1342, 0.4323, 0.3582], ["O", "4a", 0.2294, 0.9637, 0.7512]], "relaxed_in": "r²SCAN", "starting_structure": "a calculated one from the Materials Project"}, "ground_state": {"method": "r²SCAN", "program": "our DFT code", "energy_above_hull_meV_per_atom": 17, "magnetic_order": "none"}, "notes_on_the_results": {"notes": ["Charges from +2 to −2 were calculated, in a supercell of 96 atoms whose images lie 10.6 Å apart. There, at one mean-value k-point, away from Γ, VASP relaxed 20 defect structures with PBEsol, and then, with r²SCAN, the best at each charge that the defect held. A relaxation stops, often at its first step in the second functional, once it is predicted to gain under 4 meV more in the first or 8 meV in the second, and that gain is counted. One that runs out of steps may have up to 50 meV left. The size correction (after Kumagai and Oba) uses a static permittivity of 22 to 28 by axis. Each of two sites of O had its own search through the charges. The numbers here are for the site O1, on which the defect costs least in r²SCAN, to within 0.1 eV, in mid-gap.", "Aligned by the mean electrostatic potential, HSE06's valence-band top lies 0.73 eV below r²SCAN's, and its conduction-band bottom 0.38 eV above r²SCAN's, whose gap is 4.39 eV with the supercell's settings. Unless it is said below, a deep level stays put while those edges move, so its depth changes by that edge's shift.", "With r²SCAN, VASP also relaxed the states that are stable or nearly so in a larger supercell, of 192 atoms whose images lie 14.4 Å apart, and corrected them likewise. That changed their energies by −0.03 eV at +2, 0.00 eV at +1, 0.00 eV at 0, +0.02 eV at −1 and +0.04 eV at −2. The results include those changes, while the structures, the relaxation that follows a capture and any other state's energy are the first cell's. Counting from the valence-band top, the first cell alone gave (+2/+1) at 3.57 eV; (+1/0) at 4.05 eV; (0/−1) at 4.85 eV; (−1/−2) at 4.88 eV.", "At a charge of +2, its 3 nearest Zr (at first 2.04 to 2.16 Å away) move about 0.25 Å outwards. At a charge of +1, with one unpaired electron and 63% of the atoms' spin on three Zr, its 3 nearest Zr (at first 2.04 to 2.16 Å away) move about 0.1 Å outwards. At a charge of 0, its 3 nearest Zr (at first 2.04 to 2.16 Å away) move by under 0.05 Å on average. At a charge of −1, with one unpaired electron and 57% of the atoms' spin on three Zr, its 3 nearest Zr (at first 2.04 to 2.16 Å away) move about 0.05 Å inwards. At a charge of −2, its 3 nearest Zr (at first 2.04 to 2.16 Å away) move about 0.1 Å inwards.", "At a charge of +1 the defect can capture a hole from the valence-band top, which frees 3.60 eV. The atoms then move, by 2.5 amu^½ Å in mass-weighted distance, and give 0.95 eV to phonons, so the emission peaks at 2.64 eV. Of that relaxation, 0.28 eV is the correction for the cell's size, mostly for the ions' polarisation beyond it. The motion and its forces are only those within the cell. By the forces that set off that motion, the phonons' mean energy is 53 meV, and so the Huang–Rhys factor is 18. That makes the band 0.53 eV wide at half its height in the cold, and 0.60 eV at 300 K. The two states' parabolas cross 1.8 eV up, which is the classical barrier to capture without light. Any error in HSE06's gap passes into these energies. Stiff modes rule the phonons' mean energy, so the Huang–Rhys factor is a lower bound. The hole is taken from its band's edge, though by this method it first traps itself in this crystal, by 0.52 eV, which would lower the zero-phonon line by as much. In our tests in GaN, this method's emission peaks were 0.15 to 0.9 eV too low.", "The levels on the other site are only for information, and are from r²SCAN's energies in the first supercell, counted from HSE06's valence-band top. On O2 it costs 0.10 eV more in mid-gap, and has (+2/+1) at 3.53 eV; (+1/0) at 3.73 eV; (0/−1) at 4.84 eV; (−1/−2) at 5.06 eV. Another site is within 0.1 eV of the cheapest somewhere in the gap, and its donor level may differ from the reported site's by over 0.25 eV, so the real crystal may have both sites' levels.", "O₂ is taken as no richer than at 1000 K and 1 bar, and all else is at 0 K. With the Fermi level less than 3.24 eV above the valence-band top, or less than 0.02 eV below the conduction-band bottom, its energy is below zero, so it would form until it had pushed the Fermi level back.", "The charge −1 is stable by only 0.02 eV, which is within this method's error, so it may not be stable at all. An element's sites are numbered in the order in which the structure lists them. HSE06 often makes so wide a gap too narrow, by a few tenths of an eV or, in the widest, by over 2 eV, so levels may lie further from one edge or both than is given, and one just inside the true gap may be missed. The edges' error also passes into the formation energies of charged states, and of those with a shallow or localised carrier.", "The remaining notes are on the crystal's structure and ground state.", "The crystal lies 17 meV per atom above another structure of this formula, a measured one (COD 2300296) in space group P2_1/c."]}, "run_times": {"this_property": ["Our DFT code, r²SCAN single point (12 atoms, 72 k-points): 4 s on 4 vCPUs (AMD EPYC).", "Our DFT code, HSE06 single point with band energies (12 atoms, 36 k-points, bands at 8 k-points): 55 s on 16 vCPUs (Intel Xeon).", "Our DFT code, r²SCAN single point with band energies (12 atoms, 128 k-points, bands at 4 k-points): 6 s on 4 vCPUs (AMD EPYC).", "Our DFT code, r²SCAN DFPT Γ-point phonons, permittivity and Born charges with their ground state (12 atoms, 72 k-points, further k-points of its own for the field's response): 13 s on 16 vCPUs (AMD EPYC).", "pydefect, finite-size charge corrections, 30 runs: 2 to 3 s each on 4 vCPUs (Intel Xeon), summing to 63 s.", "Its runs, timed or not, include those on the perfect crystal, and any on an element, but not those behind its hull of competing phases."]}}